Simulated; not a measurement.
{"formula": "BaPtAuSb2", "space_group": "P2_1/m", "property": "relaxed structure and formation energy", "method": {"name": "r²SCAN+rVV10", "program": "our DFT code"}, "notes": ["A learned potential took the relaxation's first steps, and DFT finished it. No distortion of lower symmetry was looked for, except any that an order of spins or orbitals brings, so the crystal may be unstable against one.", "The values with spin–orbit coupling rest on a further run, with no atom moved. All the others leave it out. In our tests on six compounds, our DFT code and VASP differed by 0.01 eV per atom on average in the coupling's effect on the formation energy.", "The hull is built from a list of measured and predicted phases of these elements, in the same method. Most of those were relaxed by a learned potential and then loosely by DFT, which in a few left the potential's cell as it was.", "In our tests the cohesive energies of 22 transition metals missed by 0.4 eV per atom on average, and a compound carries its elements' errors in proportion.", "The states at the Fermi level are averaged over about 0.1 eV.", "A label such as Sb1 counts that element's sites, in the structure's order.", "The formation energy is relative to bcc Ba, fcc Pt, fcc Au and rhombohedral Sb.", "Our list of phases has no other structure of this formula, so none was compared."], "structure": {"cell": {"a": 4.923, "b": 4.766, "c": 10.767, "beta": 91.54}, "sites": [["Ba", "2e", 0.2417, 0.25, 0.2419], ["Pt", "2e", 0.8165, 0.25, 0.0021], ["Au", "2e", 0.2536, 0.25, 0.6384], ["Sb", "2e", 0.303, 0.25, 0.893], ["Sb", "2e", 0.7495, 0.25, 0.5006]], "relaxed_in": "r²SCAN+rVV10", "before_relaxation": {"source": "a calculated one from the Open Quantum Materials Database", "space_group": "P2_1/m", "cell": {"a": 4.94, "b": 4.79, "c": 11.059, "beta": 91.46}, "sites": [["Ba", "2e", 0.243, 0.25, 0.2402], ["Pt", "2e", 0.8127, 0.25, 0.002], ["Au", "2e", 0.2531, 0.25, 0.6421], ["Sb", "2e", 0.3006, 0.25, 0.8934], ["Sb", "2e", 0.7492, 0.25, 0.5015]]}}, "values": {"formation_energy_eV_per_atom": -0.743, "energy_above_hull_meV_per_atom": 95, "cohesive_energy_eV_per_atom": 4.29, "band_gap_eV": 0.0, "states_at_fermi_level_per_eV_per_atom": 0.48, "unenhanced_sommerfeld_coefficient_mJ_per_K2_per_mol_of_atoms": 1.13, "density_g_per_cm3": 10.16, "volume_Å3_per_atom": 25.25, "magnetic_order": "none", "formation_energy_with_spin_orbit_eV_per_atom": -0.73, "band_gap_with_spin_orbit_eV": 0.0, "states_at_fermi_level_with_spin_orbit_per_eV_per_atom": 0.48, "dimensions_of_bonding": 3, "is_polar": false, "nearest_neighbours_Å": {"Pt–Sb": 2.7, "Au–Sb": 2.75, "Ba–Pt": 3.28}, "neighbours": {"Ba": "4 Pt (1 at 3.28, 2 at 3.55 and 1 at 3.88 Å), 9 Sb at 3.60 to 3.84 Å and 4 Au (2 at 3.65 and 2 at 3.67 Å)", "Pt": "4 Sb (1 at 2.70, 2 at 2.71 and 1 at 2.76 Å), 2 Pt at 2.99 Å and 4 Ba (1 at 3.28, 2 at 3.55 and 1 at 3.88 Å)", "Au": "5 Sb at 2.75 to 2.89 Å and 4 Ba (2 at 3.65 and 2 at 3.67 Å)", "Sb1": "4 Pt (1 at 2.70, 2 at 2.71 and 1 at 2.76 Å), 1 Au at 2.75 Å, 5 Ba (2 at 3.60, 1 at 3.78 and 2 at 3.84 Å) and 2 Sb at 3.81 Å", "Sb2": "4 Au (2 at 2.81, 1 at 2.86 and 1 at 2.89 Å), 4 Sb (2 at 3.42 and 2 at 3.43 Å) and 4 Ba (2 at 3.65, 1 at 3.69 and 1 at 3.74 Å) [distorted cuboctahedron]"}, "lowest_mixture_of_other_formulas": [{"formula": "BaPt4Sb6", "space_group": "C2/c", "share_of_atoms": 0.423, "formation_energy_eV_per_atom": -0.71, "structure_is_by_analogy": true}, {"formula": "BaAuSb", "space_group": "P6_3/mmc", "share_of_atoms": 0.369, "formation_energy_eV_per_atom": -1.061, "structure_is_from": "the Materials Project"}, {"formula": "BaPt2Sb2", "space_group": "C2/m", "share_of_atoms": 0.115, "formation_energy_eV_per_atom": -0.894, "structure_is_from": "our own calculations"}, {"formula": "BaAu5", "space_group": "P6/mmm", "share_of_atoms": 0.092, "formation_energy_eV_per_atom": -0.462, "structure_is_from": "the Materials Project"}], "energy_above_that_mixture_meV_per_atom": 95}, "notes_on_the_results": {"notes": ["No lower state came from starting with parallel or opposed spins."], "on_the_method": {"known_error": "On compounds with a large volume per atom in our tests, it missed measured formation enthalpies by 0.06 eV per atom and volumes by 1.7% on average. Its competing phases and elements may have used any of our builds. Put on one zero, their energies agreed within 0.13 meV per atom in nine of ten, but about one magnetic run in fifty ended in another state."}}, "run_times": {"relaxation_and_ground_state": ["The learned potential PET-MAD, first guess at the structure, which DFT may not use (10 atoms): 14 s on 4 vCPUs (AMD EPYC).", "Our DFT code, r²SCAN+rVV10 single point, 3 runs (10 atoms): from 18 s (128 k-points, light settings) to 22 s (40 k-points, spin-polarised) on 4 vCPUs (Intel Xeon), summing to 58 s.", "Our DFT code, r²SCAN+rVV10 single point, 9 runs: from 12 s (10 atoms, 128 k-points, spin-polarised, light settings) to 40 s (20 atoms, 64 k-points, spin-polarised, light settings) on 16 vCPUs, summing to 3.7 min.", "Our DFT code, r²SCAN+rVV10 relaxation, 2 runs (10 atoms): 16 s (144 k-points, 6 steps) and 30 s (360 k-points, 5 steps) on 16 vCPUs (Intel Xeon).", "Our DFT code, r²SCAN+rVV10 single point with band energies (10 atoms, 168 k-points, bands at 232 k-points): 24 s on 16 vCPUs (Intel Xeon).", "Our DFT code, r²SCAN+rVV10 single point with density of states (10 atoms, 72 k-points, 576-point k-mesh for the density of states): 17 s on 16 vCPUs (Intel Xeon).", "Our DFT code, r²SCAN+rVV10+SOC single point with density of states (10 atoms, 72 k-points, 576-point k-mesh for the density of states): 42 s on 16 vCPUs (AMD EPYC).", "Together these used 98 vCPU-minutes."]}}